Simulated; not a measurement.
{"formula": "CrNi9Al2", "space_group": "P4/mmm", "property": "magnetic ground state among collinear orders", "method": {"name": "r²SCAN", "program": "dft", "known_error": "On metals of V to Ni other than oxides and halides in our tests, it told rightly whether a magnet has a net moment or is an antiferromagnet in 82 of 96, made strong magnets' net moments 14% too large on average, and gave moments to 13 of 22 that have no magnetic order. Its competing phases and elements may have used any of our builds. Put on one zero, their energies agreed within 0.13 meV per atom in nine of ten, but about one magnetic run in fifty ended in another state."}, "notes": ["The moments are spins alone, and a site's is that within a sphere whose radius is about 0.4 of its atom's shortest bond.", "A label such as Ni1 counts that element's sites, in the structure's order.", "The polarisation is averaged over about 0.1 eV.", "Moments that are too large can reverse the polarisation's sign, as they do in iron.", "r²SCAN puts the magnetic metals Cr, Fe and Co too low in energy beside many of their compounds, so one that has been made can seem unstable, most of all where that element is among its competing phases.", "In our tests r²SCAN made most magnetic metals' net moments too large, a few by over half. A weak moment can be several times too large, and even a large one may not be real."], "caution": "Some of these results are doubtful; see the notes after them.", "structure": {"cell": {"a": 3.523, "c": 10.562}, "sites": [["Cr", "1a", 0, 0, 0], ["Ni", "1c", 0.5, 0.5, 0], ["Ni", "2e", 0, 0.5, 0.5], ["Ni", "2h", 0.5, 0.5, 0.3333], ["Ni", "4i", 0, 0.5, 0.1654], ["Al", "2g", 0, 0, 0.3346]], "relaxed_in": "r²SCAN", "starting_structure": "a calculated one, made by putting other elements into a structure from the Materials Project or the Crystallography Open Database and relaxing it with the learned potential PET-OMat"}, "values": {"magnetic_order": "ferrimagnetic", "kind_of_order_is_decided_in_this_method": true, "net_moment_μB_per_formula_unit": 0.25, "magnetisation_T": 0.022, "site_moments_μB": {"Cr": 2.27, "Ni1": -0.08, "Ni2": -0.32, "Ni3": -0.32, "Ni4": -0.26}, "spin_polarisation_at_fermi_level_percent": 81, "list_of_orders": [{"order": "parallel spins on Cr with Ni2, Ni3 and Ni4 opposed", "energy_meV_per_magnetic_atom": 0}, {"order": "spins opposed in none of the Cr–Cr pairs at 3.52 Å and half at 10.56 Å", "energy_meV_per_magnetic_atom": 31}, {"order": "spins opposed in none of the Cr–Cr pairs at 3.52 Å and all at 10.56 Å", "energy_meV_per_magnetic_atom": 58}, {"order": "parallel spins", "energy_meV_per_magnetic_atom": 76}, {"order": "spins opposed in all of the Cr–Cr pairs at 3.52 Å and none at 10.56 Å", "energy_meV_per_magnetic_atom": 96}]}, "ground_state": {"method": "r²SCAN", "program": "dft", "energy_above_hull_meV_per_atom": 4}, "notes_on_the_results": {"notes": ["By their coarse meshes of k-points, the list's energies can be several meV off.", "This is the lowest state found from ten collinear starts. The list's distances and energies, per Cr, are from rougher runs with fewer k-points, on the structure relaxed from parallel spins. With the two compared states relaxed and with the full k-points, the best other state of short period whose large spins aren't parallel (spins opposed in none of the pairs at 3.52 Å and all at 10.56 Å) lies 55 meV per Cr higher. An order that turns over less often, as with two layers up and two down, or unevenly, as with one spin in four, lies closer to parallel spins, at +27 meV per Cr with the full k-points, but isn't counted as the best other state. The list leaves out further states, from +86 up."]}}